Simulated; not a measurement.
{"formula": "Bi2ZnPdO6", "space_group": "R3", "property": "refractive index and optical absorption", "method": {"name": "r²SCAN by independent particles, moved to HSE06's gap, without excitons, local fields, phonons or spin–orbit coupling", "program": "dft", "known_error": "In our tests on 54 crystals with direct gaps over 1.2 eV, it missed the refractive index measured below the gap by 3% on average, while Abbe numbers were about a quarter too high, and absorption near the edge was often only half the measured."}, "notes": ["If p, d or f levels of Bi form a band edge, spin–orbit coupling mixes them, which can brighten a weak or forbidden transition, though not one that parity forbids.", "The onsets share the error of HSE06's gap. We have no test on such crystals, and in our tests on nine compounds of Pd, Pt or Ir without moments, none an oxide, fluoride or chloride, HSE06 missed the measured gap by 0.3 eV on average, either way.", "Coordinates of k are in the reciprocal axes of the conventional cell.", "The remaining notes are on the crystal's structure and ground state.", "The gap of an oxide of Zn, Cd, In or tetravalent Sn in r²SCAN is often half the real one."], "caution": "Some of these results are doubtful; see the notes after them.", "values": {"refractive_index_at_long_wavelengths": 2.76, "electronic_permittivity": 7.63, "refractive_index_at_589_nm": 3.15, "refractive_index_at_589_nm_by_polarisation": {"across c": 3.22, "along c": 3.01}, "birefringence_at_long_wavelengths": 0.091, "birefringence_at_589_nm": 0.204, "abbe_number": null, "onset_of_direct_absorption_at_1_per_μm_eV": 1.97, "onset_above_band_gap_eV": 0.19, "onset_of_direct_absorption_at_10_per_μm_eV": 2.46, "direct_absorption_at_589_nm_per_μm": 1.8, "efficiency_of_an_ideal_solar_cell_0.5_μm_thick_by_direct_absorption_percent": 20.2}, "structure": {"cell": {"a": 5.636, "c": 13.799}, "sites": [["Bi", "3a", 0, 0, 0], ["Bi", "3a", 0, 0, 0.4944], ["Zn", "3a", 0, 0, 0.226], ["Pd", "3a", 0, 0, 0.7133], ["O", "9b", 0.0989, 0.3493, 0.7865], ["O", "9b", 0.103, 0.7406, 0.2877]], "relaxed_in": "r²SCAN", "starting_structure": "a calculated one from the Alexandria database"}, "ground_state": {"method": "r²SCAN", "program": "dft", "energy_above_hull_meV_per_atom": 40, "magnetic_order": "none"}, "notes_on_the_results": {"notes": ["Every transition is moved up by 0.91 eV, which makes the least direct gap 1.90 eV, as in HSE06. The band gap in HSE06 is 1.78 eV, and without phonons nothing is absorbed between the two.", "The transition across r²SCAN's least direct gap, at the zone-boundary point k = (0, 0.5, 1), is weak: its Kane energy 2|p|²/m is 0.05 eV, as a mean over polarisations. No transition at that point up to 3.0 eV higher has a mean Kane energy of 1 eV.", "The polarisations' onsets lie close together: their spread, from where one reaches 1 per μm to where all do, is 0.05 eV.", "Up to 9 eV, the mean ε₂, smoothed, has peaks of 7.7 at 3.8 eV, 8.8 at 5.1 eV and 7.3 at 6.9 eV.", "Light of 589 nm lies above the direct gap, so the index there is the real part of a complex one, which we haven't tested and which can change fast with the wavelength. The mean index rises by 0.2612 from 656 to 486 nm, for an Abbe number of 8.2, which doesn't count, since the crystal absorbs at or near those wavelengths.", "Sunlight (AM1.5G) offers 20.2 mA/cm² above the band gap of 1.78 eV, of which a film 500 nm thick on a mirror, with no reflection at its front, absorbs 14.9 by direct transitions. With only the radiative loss of a perfect absorber with that gap, a film's efficiency would be 20.2%."]}, "run_times": {"this_property": ["HSE06 single point with band energies (10 atoms, 5×5×5 k-mesh, bands at 3 k-points): 48 s on 16 vCPUs (AMD EPYC).", "r²SCAN single point with independent-particle optics, 2 runs (10 atoms, 5×5×5 k-mesh): 13 s (1 k-point for the optics, 19 empty bands) and 2.1 min (34 empty bands) on 4 vCPUs (AMD EPYC).", "Together these used 22 vCPU-minutes."]}}